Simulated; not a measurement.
{"formula": "YAgP2S6", "space_group": "P-31c", "property": "Seebeck coefficient against doping and temperature", "of": {"carriers": "electrons"}, "method": {"name": "Boltzmann equation at a constant relaxation time, on r²SCAN's bands with spin–orbit coupling and without rVV10", "program": "The DFT code and BoltzTraP2 26.3.1", "known_error": "In our only tests with gaps over 1 eV in r²SCAN, on three oxides and TiCoSb, whose gaps reach 2.2 eV, it fell short of all 14 measured coefficients, typically by a third. Our checks add no k-points between the lines that a note describes, so a value can occasionally be off by several times what they show, above all where many bands cross near an edge, as in a supercell."}, "notes": ["Each mass is that of one parabolic band with as many electrons and the same conductivity or Seebeck coefficient.", "While one sign of carrier conducts, the coefficient depends on how the relaxation time changes with energy, and not on its length. The second set of values has scattering in proportion to the density of states, which in doped crystals missed measurements by more, nearly always falling short, and sometimes had the wrong sign.", "The highest power factor is sought among the dopings of 10¹⁷ to 10²¹ per cm³ that give the coefficient the carriers' own sign, and leave the Fermi level within 0.5 eV of the gap.", "Doping only moves the Fermi level in the static crystal's bands, which is crude at 10²¹ per cm³. Phonon drag and polarons are left out, and whether the crystal can be so doped or so heated isn't calculated.", "The remaining notes are on the crystal's structure and ground state.", "r²SCAN+rVV10 puts Cu's and Ag's filled d levels too high, so such a compound's gap is typically 0.6 to 1.1 eV too narrow, and can close."], "caution": "Some of these results are doubtful; see the notes after them.", "structure": {"cell": {"a": 6.312, "c": 13.005}, "sites": [["Ag", "2c", "1/3", "2/3", 0.25], ["Y", "2a", 0, 0, 0.25], ["P", "4f", "1/3", "2/3", 0.664], ["S", "12i", 0.0289, 0.3555, 0.6193]], "relaxed_in": "r²SCAN+rVV10", "starting_structure": "a guess, made by putting other elements into another crystal's structure, and relaxing or resizing it with learned potentials"}, "values": {"net_doping_per_cm3": [1e+18, 1e+19, 1e+20, 1e+21], "seebeck_coefficient_microvolt_per_K": {"300 K": [-670, -472, -272, -80], "600 K": [-723, -524, -326, -126], "900 K": [-749, -550, -351, -149]}, "seebeck_coefficient_with_scattering_by_density_of_states_microvolt_per_K": {"300 K": [-668, -470, -270, -77], "600 K": [-718, -519, -320, -120], "900 K": [-741, -543, -344, -140]}, "seebeck_coefficient_by_axis_microvolt_per_K": {"a": {"300 K": [-670, -472, -272, -81], "600 K": [-723, -524, -326, -126], "900 K": [-749, -550, -352, -149]}, "c": {"300 K": [-653, -454, -257, -73], "600 K": [-710, -511, -313, -115], "900 K": [-739, -541, -342, -142]}}, "conductivity_over_relaxation_time_1e18_per_ohm_m_s": {"300 K": [0.02, 0.2, 2.0, 20], "600 K": [0.02, 0.2, 2.0, 19], "900 K": [0.019, 0.19, 1.9, 18]}, "conductivity_over_relaxation_time_by_axis_1e18_per_ohm_m_s": {"a": {"300 K": [0.029, 0.29, 2.9, 30], "600 K": [0.029, 0.29, 2.9, 28], "900 K": [0.028, 0.28, 2.7, 26]}, "c": {"300 K": [0.001, 0.01, 0.099, 0.89], "600 K": [0.0009, 0.009, 0.089, 0.82], "900 K": [0.00081, 0.0081, 0.08, 0.73]}}, "fermi_level_above_the_conduction_band_bottom_eV": {"300 K": [-0.15, -0.09, -0.02, 0.09], "600 K": [-0.33, -0.21, -0.09, 0.07], "900 K": [-0.53, -0.35, -0.17, 0.05]}, "conductivity_mass_in_electron_masses": {"300 K": [1.4, 1.4, 1.4, 1.4], "600 K": [1.4, 1.4, 1.4, 1.5], "900 K": [1.5, 1.5, 1.5, 1.6]}, "seebeck_mass_in_electron_masses": {"300 K": [3.9, 3.9, 3.8, 2.8], "600 K": [3.0, 2.9, 2.9, 2.4], "900 K": [2.4, 2.4, 2.4, 2.0]}, "highest_power_factor_over_relaxation_time_1e10_W_per_m_K2_s": {"300 K": 19, "600 K": 34, "900 K": 42}, "doping_at_that_power_factor_per_cm3": {"300 K": 3e+20, "600 K": 6e+20, "900 K": 7e+20}, "seebeck_coefficient_at_that_power_factor_microvolt_per_K": {"300 K": -172, "600 K": -176, "900 K": -184}, "gap_of_these_bands_eV": 2.42}, "ground_state": {"method": "r²SCAN+rVV10", "program": "dft", "energy_above_hull_meV_per_atom": 3, "magnetic_order": "none"}, "notes_on_the_results": {"notes": ["The bands have a gap of 2.42 eV, against a gap of 2.43 eV without spin–orbit coupling.", "The sums count the calculated bands' states within 1.2 eV of the band edges, with BoltzTraP2's limit on the Fermi function's argument (fd._FD_XMAX) set to 60. For the second set, our script finds the mean squared velocity at each energy in bins of 0.005 meV, on up to eight randomly shifted k-meshes.", "BoltzTraP2 interpolated the bands from 174 k-points that symmetry leaves distinct, and misses further points near the edges by about 2 meV. The crystal's lattice planes lie up to 13.0 Å apart, so each k-point near a band edge was put on a line of 12 across the zone, at right angles to those planes. As a check, the sums were repeated with lines of half as many, and with a Fourier series that is smoother from one line to the next, each time with other random shifts. That changes the given tables of Seebeck coefficients and conductivities by 3% or less, with a coefficient's size taken as at least 86 μV/K and at most 500.", "The values without an axis are for grains of all orientations side by side. It can conduct under 5% as well along c as it does at best, so the coefficient there is of little use."]}, "run_times": {"this_property": ["r²SCAN single point, 2 runs (20 atoms): 8 s (32 k-points) and 15 s (108 k-points) on 4 vCPUs (AMD EPYC).", "r²SCAN single point with band energies, 2 runs (20 atoms, 32 k-points): 9 s (bands at 32 k-points) and 9 s (bands at 29 k-points) on 16 vCPUs (AMD EPYC).", "r²SCAN single point with band energies (20 atoms, 32 k-points, bands at 11 k-points): 14 s on 4 vCPUs (AMD EPYC).", "r²SCAN+SOC single point with band energies, 2 runs (20 atoms, 32 k-points): 19 s (bands at 17 k-points) and 54 s (bands at 93 k-points) on 16 vCPUs (AMD EPYC).", "r²SCAN+SOC single point with band energies (20 atoms, 32 k-points, bands at 102 k-points): 1.9 min on 16 vCPUs (Intel Xeon).", "BoltzTraP2, band interpolation and Boltzmann transport, 3 runs (20 atoms, 17 bands): from 9 s to 11 s (both of those: 174 irreducible k-points) on 4 vCPUs (AMD EPYC), summing to 30 s.", "Together these used 59 vCPU-minutes."]}}